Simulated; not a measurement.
{"formula": "TiCrCo2", "space_group": "P4/mmm", "property": "magnetic ground state among collinear orders", "method": {"name": "r²SCAN", "program": "dft", "known_error": "On metals of V to Ni other than oxides and halides in our tests, it told rightly whether a magnet has a net moment or is an antiferromagnet in 82 of 96, made strong magnets' net moments 14% too large on average, and gave moments to 13 of 22 that have no magnetic order. Its competing phases and elements may have used any of our builds. Put on one zero, their energies agreed within 0.13 meV per atom in nine of ten, but about one magnetic run in fifty ended in another state."}, "notes": ["The moments are spins alone, and a site's is that within a sphere whose radius is about 0.4 of its atom's shortest bond.", "The polarisation is averaged over about 0.1 eV.", "Moments that are too large can reverse the polarisation's sign, as they do in iron.", "r²SCAN puts the magnetic metals Cr, Fe and Co too low in energy beside many of their compounds, so one that has been made can seem unstable, most of all where that element is among its competing phases.", "In our tests r²SCAN made most magnetic metals' net moments too large, a few by over half. A weak moment can be several times too large, and even a large one may not be real."], "caution": "Some of these results are doubtful; see the notes after them.", "structure": {"cell": {"a": 4.088, "c": 2.97}, "sites": [["Ti", "1a", 0, 0, 0], ["Cr", "1c", 0.5, 0.5, 0], ["Co", "2e", 0, 0.5, 0.5]], "relaxed_in": "r²SCAN", "starting_structure": "a calculated one from the Alexandria database"}, "values": {"magnetic_order": "ferrimagnetic", "kind_of_order_is_decided_in_this_method": true, "net_moment_μB_per_formula_unit": 4.07, "magnetisation_T": 0.96, "site_moments_μB": {"Ti": -0.53, "Cr": 2.37, "Co": 1.28}, "spin_polarisation_at_fermi_level_percent": 61, "list_of_orders": [{"order": "parallel spins on Cr and Co with Ti opposed", "energy_meV_per_magnetic_atom": 0}, {"order": "spins opposed in 1/4 of the Co–Cr pairs at 2.53 Å, half of the Co–Co pairs at 2.89 Å and none of the Cr–Cr pairs at 2.97 Å", "energy_meV_per_magnetic_atom": 100}, {"order": "spins opposed in 1/4 of the Co–Cr pairs at 2.53 Å, 1/4 of the Co–Co pairs at 2.89 Å and half of the Cr–Cr pairs at 2.97 Å", "energy_meV_per_magnetic_atom": 132}, {"order": "Co opposed to Cr (spins opposed in all of the Co–Cr pairs at 2.53 Å, none of the Co–Co pairs at 2.89 Å and none of the Cr–Cr pairs at 2.97 Å)", "energy_meV_per_magnetic_atom": 353}]}, "ground_state": {"method": "r²SCAN", "program": "dft", "energy_above_hull_meV_per_atom": 5}, "notes_on_the_results": {"notes": ["By their coarse meshes of k-points, the list's energies can be several meV off.", "This is the lowest state found from 12 collinear starts. The list's distances and energies, per Cr or Co atom, are from rougher runs with fewer k-points, on the structure relaxed from parallel spins. With the two compared states relaxed and with the full k-points, the best other state whose large spins aren't parallel lies 83 meV per Cr or Co atom higher. The list leaves out further states, from +184 up."]}}